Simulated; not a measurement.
{"formula": "Sc11Nb3O24", "space_group": "P1", "property": "large polarons", "method": {"name": "r²SCAN, by Fröhlich's model and Feynman's solution of it, from the band masses, the Born charges and the vibrations at Γ", "program": "dft", "known_error": "In our tests on six simple semiconductors and halides, the electrons' coupling lay within 20% of the value that follows from measurements in five (listed by Devreese, arXiv:cond-mat/0004497) and was half of it in CuCl (whose measured phonon we took from memory), and holes, edges of d or f bands and compounds of Pb, Bi or Po weren't tested."}, "notes": ["Masses are in electron masses, at the polar phonons' energy from each band edge, and α is the Fröhlich coupling. The model leaves out short-range forces, which can trap a carrier whatever its α.", "Here k is in the reciprocal vectors of the cell that is given.", "The remaining notes are on the crystal's structure and ground state.", "In a wide-gap oxide of Ti, V, Nb, Ta, Mo or W, the gap in r²SCAN is typically 0 to 15% below the measured edge of absorption, by our tests."], "values": {"electron_frohlich_coupling": null, "electron_polaron_binding_meV": null, "electron_polaron_mass_m_e": null, "hole_frohlich_coupling": null, "hole_polaron_binding_meV": null, "hole_polaron_mass_m_e": null, "mean_longitudinal_polar_phonon_meV": 77}, "structure": {"cell": {"a": 7.866, "b": 7.887, "c": 7.921, "alpha": 71.33, "beta": 72.25, "gamma": 72.31}, "sites": [["Sc", "1a", 0, 0, 0], ["Sc", "1a", 0.02, 0.7955, 0.6767], ["Sc", "1a", 0.1776, 0.3567, 0.8835], ["Sc", "1a", 0.2123, 0.1602, 0.5556], ["Sc", "1a", 0.3159, 0.971, 0.2177], ["Sc", "1a", 0.4994, 0.4954, 0.4864], ["Sc", "1a", 0.5347, 0.2833, 0.176], ["Sc", "1a", 0.6789, 0.8613, 0.3817], ["Sc", "1a", 0.7099, 0.6495, 0.0634], ["Sc", "1a", 0.8231, 0.4649, 0.7112], ["Sc", "1a", 0.8914, 0.1789, 0.3511], ["Nb", "1a", 0.0995, 0.5815, 0.2858], ["Nb", "1a", 0.3928, 0.6759, 0.8419], ["Nb", "1a", 0.6062, 0.0791, 0.7762], ["O", "1a", 0.0194, 0.2416, 0.7842], ["O", "1a", 0.0208, 0.3498, 0.4033], ["O", "1a", 0.0982, 0.1642, 0.1095], ["O", "1a", 0.1123, 0.9897, 0.4583], ["O", "1a", 0.1904, 0.8041, 0.1544], ["O", "1a", 0.2032, 0.8935, 0.7818], ["O", "1a", 0.2502, 0.5063, 0.0333], ["O", "1a", 0.2794, 0.5882, 0.6887], ["O", "1a", 0.3298, 0.4332, 0.3643], ["O", "1a", 0.3787, 0.2137, 0.6912], ["O", "1a", 0.4371, 0.0641, 0.3713], ["O", "1a", 0.4749, 0.1511, 0.0073], ["O", "1a", 0.52, 0.7443, 0.285], ["O", "1a", 0.5157, 0.8382, 0.8952], ["O", "1a", 0.588, 0.6626, 0.6169], ["O", "1a", 0.6056, 0.4887, 0.9466], ["O", "1a", 0.6918, 0.3027, 0.6441], ["O", "1a", 0.6911, 0.4024, 0.2686], ["O", "1a", 0.742, 0.9841, 0.5552], ["O", "1a", 0.7774, 0.0793, 0.1919], ["O", "1a", 0.8303, 0.9384, 0.8685], ["O", "1a", 0.8809, 0.7072, 0.1903], ["O", "1a", 0.9333, 0.5636, 0.8676], ["O", "1a", 0.9698, 0.6586, 0.5079]], "relaxed_in": "r²SCAN", "starting_structure": "a calculated one from the Materials Project"}, "ground_state": {"method": "r²SCAN", "program": "dft", "energy_above_hull_meV_per_atom": 8, "magnetic_order": "none"}, "notes_on_the_results": {"notes": ["ε∞ is 4.84 and ε₀ is 30.5, and 1/ε∞ − 1/ε₀, as a mean over directions, is 0.174. The longitudinal polar modes that screen most lie between 42 and 95 meV.", "Electrons, at the zone-boundary point k = (0.5, 0, 0.5): the conductivity mass is 6.6, and α uses ⟨√m⟩² = 7.4. Summed over the polar modes, α is 6.48, and with a mean phonon of 77 meV the length √(ħ/2mω) is 2.6 Å. The polaron is bound by 564 meV, and its mass is 93. The polaron's binding and mass are unsure, since so strongly coupled a carrier may well trap itself and hop, which a large polaron's model doesn't describe. None of these numbers for the electrons counts as a value, since in r²SCAN another valley at a point near k = (0.03, 0.01, −0.06), or a flat stretch of the band, lies within 0.05 eV of their edge, and the model leaves that out.", "Holes, at Γ: the conductivity mass is 2.2, and α uses ⟨√m⟩² = 3.4. Summed over the polar modes, α is 4.37, and with a mean phonon of 76 meV the length √(ħ/2mω) is 3.8 Å. The polaron is bound by 356 meV, and its mass is 20. With the band's anisotropy, the coupling is taken to add to the polaron's mass as α = 6.43 would in a round band. By direction and band, the masses run from about 0.75 to 10 or more, so one mass stands for them only roughly. The polaron's mass is unsure, since at so strong a coupling it rises steeply with any error in α, and the carrier may trap itself. None of these numbers for the holes counts as a value, since in r²SCAN another valley at a point near k = (0.02, −0.44, 0.22), or a flat stretch of the band, lies within 0.05 eV of their edge, and the model leaves that out."]}, "run_times": {"this_property": ["r²SCAN DFPT Γ-point phonons, permittivity and Born charges with their ground state (38 atoms, 3×3×3 k-mesh, further k-points of its own for the field's response): 4.9 min on 16 vCPUs (AMD EPYC).", "r²SCAN single point with band energies, 8 runs (38 atoms, 3×3×3 k-mesh): from 16 s (bands at 1 k-point) to 1.9 min (bands at 189 k-points) on 16 vCPUs, summing to 5.1 min.", "Together these used 2.7 vCPU-hours."]}}